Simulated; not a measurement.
{"material": "amorphous GaNdO₃ on 4H-SiC", "family": "amorphous insulators on GaN and silicon carbide", "design": {"channel": "4H-SiC", "host": "Nd", "guest": "Ga", "share": 0.5, "nitrogen": 0}, "what": "one periodic stack of amorphous GaNdO₃ and 4H-SiC(0001), with two interfaces", "formula": "Ga20Nd20C120H24O72Si120", "method": "Quenched from the melt with the learned potential PET-MAD, and partly relaxed in r²SCAN (our DFT code) with the channel's inner planes held. The barriers use this stack's line-up, HSE06 edges for the channel, and dielectric-dependent PBE0 edges for the vibrating glass. The channel is two mirrored halves, whose backs are capped with hydrogen and face each other across a gap.", "check_against_measurements": {"summary": "Barriers for holes were compared with 18 photoemission values from three groups, mostly of simple oxides on GaN. A change of insulator within one group's values was 0.63 eV off, against 1.03 eV for predicting no change, but among the metal oxides alone it was hardly better than predicting no change. Barriers for electrons failed the same check (1.6 eV off, no better than no change), and oxynitrides, the interface's own dipole and the other properties are unchecked.", "properties": {"barrier for holes": {"bar": "missed, with an error in a change of 0.63 eV, where 0.5 was allowed and predicting no change gives 1.03", "least_change_taken_as_resolved": "0.65 eV"}}, "failed": {"barrier for electrons": "an error in a change of 1.63 eV, against a bar of 0.50 and 1.60 for predicting no change"}}, "known_limit": "Against 12 measured cases on GaN and SiC, ten of this method's conduction edges were within about 0.8 eV, as often high as low. MgO's was about 3 eV too low, and that of an oxide of Al and Ti 1.5 eV too high. So a change in the barrier for electrons between insulators was no better than predicting none. Where our DFT code holds a lanthanide's 4f shell in the core, it uses pslibrary's PAW files with an added f projector. That projector was set by agreement with VASP, so a repeat in VASP isn't wholly independent.", "caveats": ["The learned potential treated Nd as La. DFT has Nd with its 4f shell in the core, so the edges leave out any 4f levels.", "By our own rule, a cell is partly crystallised if its cations' strongest Bragg peak is over half a perfect crystal's. Glassy ones have 0.15 to 0.4 of it, and some lie between.", "The hybrid's gaps of these glasses can miss those of real films by about 2 eV either way. Silica's is 9.9 eV against a measured 8.9 (Afanas'ev and Stesmans, 2000), and MgO's barriers on GaN are 2.3 eV for holes and 0.1 for electrons, against a measured 1.2 and 2.8 (Supardan and colleagues, 2019)."], "quench_ps": 14.1, "partly_crystallised": false, "strongest_bragg_peak_of_the_cations": 0.169, "barriers_ev": {"electrons": 0.126, "holes": 1.899}, "r2scan_gap_at_one_k_point_ev": 0.007, "largest_force_left_ev_angstrom": 0.116, "structure_from_learned_potential": {"lattice_angstrom": [[9.228, 5.328, 0.0], [-9.228, 5.328, 0.0], [0.0, 0.0, 46.694]], "sites_fractional": [["Si", 0.0007, 0.4978, 0.5872], ["Si", 0.1646, 0.8341, 0.5884], ["Si", 0.9988, 0.9995, 0.5863], ["Si", 0.1663, 0.3332, 0.5852], ["Si", 0.3358, 0.6696, 0.5865], ["Si", 0.3324, 0.1655, 0.5863], ["Si", 0.5007, 0.5, 0.5883], ["Si", 0.6674, 0.8328, 0.588], ["Si", 0.4984, 0.9958, 0.5865], ["Si", 0.6669, 0.3356, 0.5892], ["Si", 0.8365, 0.6691, 0.5882], ["Si", 0.8313, 0.1668, 0.5873], ["C", 0.1666, 0.6675, 0.574], ["C", 0.3323, 0.999, 0.5738], ["C", 0.1673, 0.1671, 0.5728], ["C", 0.3348, 0.5009, 0.5737], ["C", 0.5019, 0.8329, 0.5727], ["C", 0.5002, 0.3338, 0.574], ["C", 0.667, 0.6656, 0.5746], ["C", 0.8316, 0.9999, 0.5737], ["C", 0.6644, 0.1672, 0.5742], ["C", 0.834, 0.4999, 0.5745], ["C", 0.0004, 0.8334, 0.5732], ["C", 0.9995, 0.332, 0.5729], ["Si", 0.1663, 0.667, 0.5334], ["Si", 0.3328, 0.9996, 0.5332], ["Si", 0.1668, 0.1666, 0.5327], ["Si", 0.334, 0.5003, 0.5331], ["Si", 0.5006, 0.8334, 0.5329], ["Si", 0.5004, 0.3337, 0.5334], ["Si", 0.6666, 0.6663, 0.5337], ["Si", 0.8325, 0.9997, 0.5333], ["Si", 0.6662, 0.1671, 0.5336], ["Si", 0.8332, 0.4999, 0.5337], ["Si", 1.0, 0.8329, 0.5332], ["Si", 0.9997, 0.333, 0.5328], ["C", 0.1667, 0.5, 0.5196], ["C", 0.3333, 0.8333, 0.5196], ["C", 0.1667, 1.0, 0.5196], ["C", 0.3333, 0.3333, 0.5196], ["C", 0.5, 0.6667, 0.5196], ["C", 0.5, 0.1667, 0.5196], ["C", 0.6667, 0.5, 0.5196], ["C", 0.8333, 0.8333, 0.5196], ["C", 0.6667, 1.0, 0.5196], ["C", 0.8333, 0.3333, 0.5196], ["C", 0.0, 0.6667, 0.5196], ["C", 0.0, 0.1667, 0.5196], ["Si", 0.1667, 0.5, 0.479], ["Si", 0.3333, 0.8333, 0.479], ["Si", 0.1667, 1.0, 0.479], ["Si", 0.3333, 0.3333, 0.479], ["Si", 0.5, 0.6667, 0.479], ["Si", 0.5, 0.1667, 0.479], ["Si", 0.6667, 0.5, 0.479], ["Si", 0.8333, 0.8333, 0.479], ["Si", 0.6667, 1.0, 0.479], ["Si", 0.8333, 0.3333, 0.479], ["Si", 0.0, 0.6667, 0.479], ["Si", 0.0, 0.1667, 0.479], ["C", 0.1667, 0.6667, 0.4655], ["C", 0.3333, 0.0, 0.4655], ["C", 0.1667, 0.1667, 0.4655], ["C", 0.3333, 0.5, 0.4655], ["C", 0.5, 0.8333, 0.4655], ["C", 0.5, 0.3333, 0.4655], ["C", 0.6667, 0.6667, 0.4655], ["C", 0.8333, 0.0, 0.4655], ["C", 0.6667, 0.1667, 0.4655], ["C", 0.8333, 0.5, 0.4655], ["C", 0.0, 0.8333, 0.4655], ["C", 0.0, 0.3333, 0.4655], ["Si", 0.1667, 0.6667, 0.4251], ["Si", 0.3333, 0.0, 0.4251], ["Si", 0.1667, 0.1667, 0.4251], ["Si", 0.3333, 0.5, 0.4251], ["Si", 0.5, 0.8333, 0.4251], ["Si", 0.5, 0.3333, 0.4251], ["Si", 0.6667, 0.6667, 0.4251], ["Si", 0.8333, 0.0, 0.4251], ["Si", 0.6667, 0.1667, 0.4251], ["Si", 0.8333, 0.5, 0.4251], ["Si", 0.0, 0.8333, 0.4251], ["Si", 0.0, 0.3333, 0.4251], ["C", 1.0, 0.5, 0.4118], ["C", 0.1667, 0.8333, 0.4118], ["C", 0.0, 0.0, 0.4118], ["C", 0.1667, 0.3333, 0.4118], ["C", 0.3333, 0.6667, 0.4118], ["C", 0.3333, 0.1667, 0.4118], ["C", 0.5, 0.5, 0.4118], ["C", 0.6667, 0.8333, 0.4118], ["C", 0.5, 1.0, 0.4118], ["C", 0.6667, 0.3333, 0.4118], ["C", 0.8333, 0.6667, 0.4118], ["C", 0.8333, 0.1667, 0.4118], ["Si", 1.0, 0.5, 0.3712], ["Si", 0.1667, 0.8333, 0.3712], ["Si", 0.0, 0.0, 0.3712], ["Si", 0.1667, 0.3333, 0.3712], ["Si", 0.3333, 0.6667, 0.3712], ["Si", 0.3333, 0.1667, 0.3712], ["Si", 0.5, 0.5, 0.3712], ["Si", 0.6667, 0.8333, 0.3712], ["Si", 0.5, 1.0, 0.3712], ["Si", 0.6667, 0.3333, 0.3712], ["Si", 0.8333, 0.6667, 0.3712], ["Si", 0.8333, 0.1667, 0.3712], ["C", 0.1667, 0.6667, 0.3577], ["C", 0.3333, 0.0, 0.3577], ["C", 0.1667, 0.1667, 0.3577], ["C", 0.3333, 0.5, 0.3577], ["C", 0.5, 0.8333, 0.3577], ["C", 0.5, 0.3333, 0.3577], ["C", 0.6667, 0.6667, 0.3577], ["C", 0.8333, 0.0, 0.3577], ["C", 0.6667, 0.1667, 0.3577], ["C", 0.8333, 0.5, 0.3577], ["C", 0.0, 0.8333, 0.3577], ["C", 0.0, 0.3333, 0.3577], ["H", 0.1667, 0.6667, 0.3348], ["H", 0.3333, 0.0, 0.3348], ["H", 0.1667, 0.1667, 0.3348], ["H", 0.3333, 0.5, 0.3348], ["H", 0.5, 0.8333, 0.3348], ["H", 0.5, 0.3333, 0.3348], ["H", 0.6667, 0.6667, 0.3348], ["H", 0.8333, 0.0, 0.3348], ["H", 0.6667, 0.1667, 0.3348], ["H", 0.8333, 0.5, 0.3348], ["H", 0.0, 0.8333, 0.3348], ["H", 0.0, 0.3333, 0.3348], ["Si", 0.9992, 0.4998, 0.9984], ["Si", 0.17, 0.8367, 0.9992], ["Si", 0.0049, 0.0043, 0.0001], ["Si", 0.169, 0.3363, 0.0009], ["Si", 0.3333, 0.669, 0.9988], ["Si", 0.3384, 0.1691, 0.0006], ["Si", 0.4968, 0.4986, 0.0005], ["Si", 0.6722, 0.8346, 0.9975], ["Si", 0.5058, 0.0066, 0.9995], ["Si", 0.6675, 0.3416, 0.002], ["Si", 0.8387, 0.6676, 0.9996], ["Si", 0.837, 0.1673, 0.9994], ["C", 0.1665, 0.668, 0.0128], ["C", 0.3363, 0.0011, 0.0135], ["C", 0.1701, 0.1693, 0.014], ["C", 0.3331, 0.5036, 0.014], ["C", 0.5042, 0.8358, 0.012], ["C", 0.4986, 0.3348, 0.0152], ["C", 0.6693, 0.667, 0.0124], ["C", 0.8358, 0.0003, 0.0131], ["C", 0.6715, 0.1718, 0.0135], ["C", 0.8383, 0.5042, 0.0144], ["C", 0.0032, 0.8365, 0.0131], ["C", 0.0014, 0.3349, 0.0133], ["Si", 0.1664, 0.6667, 0.0533], ["Si", 0.3338, 0.9999, 0.0537], ["Si", 0.1672, 0.1671, 0.054], ["Si", 0.3331, 0.5009, 0.0539], ["Si", 0.5009, 0.8336, 0.0529], ["Si", 0.4994, 0.3335, 0.0545], ["Si", 0.6673, 0.667, 0.0532], ["Si", 0.8334, 0.9997, 0.0535], ["Si", 0.6676, 0.1673, 0.0537], ["Si", 0.8348, 0.5011, 0.054], ["Si", 0.0005, 0.8337, 0.0536], ["Si", 1.0, 0.3338, 0.0536], ["C", 0.1667, 0.5, 0.0673], ["C", 0.3333, 0.8333, 0.0673], ["C", 0.1667, 1.0, 0.0673], ["C", 0.3333, 0.3333, 0.0673], ["C", 0.5, 0.6667, 0.0673], ["C", 0.5, 0.1667, 0.0673], ["C", 0.6667, 0.5, 0.0673], ["C", 0.8333, 0.8333, 0.0673], ["C", 0.6667, 1.0, 0.0673], ["C", 0.8333, 0.3333, 0.0673], ["C", 0.0, 0.6667, 0.0673], ["C", 0.0, 0.1667, 0.0673], ["Si", 0.1667, 0.5, 0.1078], ["Si", 0.3333, 0.8333, 0.1078], ["Si", 0.1667, 1.0, 0.1078], ["Si", 0.3333, 0.3333, 0.1078], ["Si", 0.5, 0.6667, 0.1078], ["Si", 0.5, 0.1667, 0.1078], ["Si", 0.6667, 0.5, 0.1078], ["Si", 0.8333, 0.8333, 0.1078], ["Si", 0.6667, 1.0, 0.1078], ["Si", 0.8333, 0.3333, 0.1078], ["Si", 0.0, 0.6667, 0.1078], ["Si", 0.0, 0.1667, 0.1078], ["C", 0.1667, 0.6667, 0.1214], ["C", 0.3333, 0.0, 0.1214], ["C", 0.1667, 0.1667, 0.1214], ["C", 0.3333, 0.5, 0.1214], ["C", 0.5, 0.8333, 0.1214], ["C", 0.5, 0.3333, 0.1214], ["C", 0.6667, 0.6667, 0.1214], ["C", 0.8333, 0.0, 0.1214], ["C", 0.6667, 0.1667, 0.1214], ["C", 0.8333, 0.5, 0.1214], ["C", 0.0, 0.8333, 0.1214], ["C", 0.0, 0.3333, 0.1214], ["Si", 0.1667, 0.6667, 0.1618], ["Si", 0.3333, 0.0, 0.1618], ["Si", 0.1667, 0.1667, 0.1618], ["Si", 0.3333, 0.5, 0.1618], ["Si", 0.5, 0.8333, 0.1618], ["Si", 0.5, 0.3333, 0.1618], ["Si", 0.6667, 0.6667, 0.1618], ["Si", 0.8333, 0.0, 0.1618], ["Si", 0.6667, 0.1667, 0.1618], ["Si", 0.8333, 0.5, 0.1618], ["Si", 0.0, 0.8333, 0.1618], ["Si", 0.0, 0.3333, 0.1618], ["C", 1.0, 0.5, 0.1751], ["C", 0.1667, 0.8333, 0.1751], ["C", 0.0, 0.0, 0.1751], ["C", 0.1667, 0.3333, 0.1751], ["C", 0.3333, 0.6667, 0.1751], ["C", 0.3333, 0.1667, 0.1751], ["C", 0.5, 0.5, 0.1751], ["C", 0.6667, 0.8333, 0.1751], ["C", 0.5, 1.0, 0.1751], ["C", 0.6667, 0.3333, 0.1751], ["C", 0.8333, 0.6667, 0.1751], ["C", 0.8333, 0.1667, 0.1751], ["Si", 1.0, 0.5, 0.2157], ["Si", 0.1667, 0.8333, 0.2157], ["Si", 0.0, 0.0, 0.2157], ["Si", 0.1667, 0.3333, 0.2157], ["Si", 0.3333, 0.6667, 0.2157], ["Si", 0.3333, 0.1667, 0.2157], ["Si", 0.5, 0.5, 0.2157], ["Si", 0.6667, 0.8333, 0.2157], ["Si", 0.5, 1.0, 0.2157], ["Si", 0.6667, 0.3333, 0.2157], ["Si", 0.8333, 0.6667, 0.2157], ["Si", 0.8333, 0.1667, 0.2157], ["C", 0.1667, 0.6667, 0.2292], ["C", 0.3333, 0.0, 0.2292], ["C", 0.1667, 0.1667, 0.2292], ["C", 0.3333, 0.5, 0.2292], ["C", 0.5, 0.8333, 0.2292], ["C", 0.5, 0.3333, 0.2292], ["C", 0.6667, 0.6667, 0.2292], ["C", 0.8333, 0.0, 0.2292], ["C", 0.6667, 0.1667, 0.2292], ["C", 0.8333, 0.5, 0.2292], ["C", 0.0, 0.8333, 0.2292], ["C", 0.0, 0.3333, 0.2292], ["H", 0.1667, 0.6667, 0.2521], ["H", 0.3333, 0.0, 0.2521], ["H", 0.1667, 0.1667, 0.2521], ["H", 0.3333, 0.5, 0.2521], ["H", 0.5, 0.8333, 0.2521], ["H", 0.5, 0.3333, 0.2521], ["H", 0.6667, 0.6667, 0.2521], ["H", 0.8333, 0.0, 0.2521], ["H", 0.6667, 0.1667, 0.2521], ["H", 0.8333, 0.5, 0.2521], ["H", 0.0, 0.8333, 0.2521], ["H", 0.0, 0.3333, 0.2521], ["O", 0.5166, 0.3078, 0.8513], ["Ga", 0.1947, 0.1835, 0.9491], ["Nd", 0.8604, 0.015, 0.9278], ["O", 0.8026, 0.12, 0.7137], ["Nd", 0.1481, 0.4791, 0.9276], ["O", 0.0691, 0.9886, 0.7878], ["O", 0.4807, 0.4937, 0.9663], ["Ga", 0.6091, 0.7588, 0.7665], ["O", 0.6608, 0.8284, 0.6229], ["O", 0.0776, 0.9967, 0.7227], ["O", 0.9293, 0.8924, 0.843], ["O", 0.9924, 0.7116, 0.6826], ["Ga", 0.0872, 0.0442, 0.8265], ["Nd", 0.5323, 0.3851, 0.7317], ["Nd", 0.3383, 0.8552, 0.7953], ["O", 0.064, 0.1958, 0.8372], ["O", 0.5278, 0.7916, 0.7333], ["Ga", 0.6855, 0.2421, 0.7933], ["O", 0.5232, 0.8061, 0.7965], ["O", 0.1684, 0.3339, 0.6213], ["O", 0.1185, 0.6968, 0.9124], ["O", 0.8412, 0.1606, 0.9647], ["Ga", 0.8769, 0.8524, 0.723], ["Nd", 0.6341, 0.6084, 0.9325], ["O", 0.6733, 0.8817, 0.8679], ["O", 0.9304, 0.3105, 0.906], ["O", 0.4632, 0.6838, 0.9116], ["Ga", 0.4627, 0.6452, 0.7052], ["O", 0.66, 0.3414, 0.6242], ["O", 0.2412, 0.0511, 0.8458], ["O", 0.8743, 0.377, 0.806], ["Ga", 0.3135, 0.585, 0.8435], ["O", 0.0701, 0.427, 0.6735], ["O", 0.8489, 0.5222, 0.862], ["O", 0.3362, 0.9303, 0.7516], ["Nd", 0.7345, 0.5605, 0.6627], ["O", 0.5078, 0.0963, 0.8109], ["O", 0.013, 0.7206, 0.8073], ["O", 0.5944, 0.5763, 0.8683], ["O", 0.3479, 0.4496, 0.8212], ["Ga", 0.0196, 0.5583, 0.797], ["O", 0.296, 0.5051, 0.7231], ["O", 0.0212, 0.0208, 0.9648], ["O", 0.1435, 0.6149, 0.7659], ["O", 0.9905, 0.4901, 0.9636], ["O", 0.308, 0.2659, 0.7549], ["Ga", 0.4403, 0.1124, 0.8458], ["Ga", 0.626, 0.0236, 0.8765], ["O", 0.3227, 0.6689, 0.9641], ["Ga", 0.996, 0.3076, 0.6415], ["O", 0.6629, 0.3664, 0.9686], ["Ga", 0.516, 0.6987, 0.8736], ["Nd", 0.9577, 0.3604, 0.8561], ["O", 0.1532, 0.1943, 0.9122], ["O", 0.163, 0.8374, 0.6233], ["O", 0.4899, 0.4875, 0.6241], ["Nd", 0.012, 0.7645, 0.8687], ["Nd", 0.3938, 0.8564, 0.9301], ["O", 0.6295, 0.3996, 0.9114], ["Ga", 0.3259, 0.3305, 0.6389], ["Ga", 0.9202, 0.7882, 0.7845], ["O", 0.6308, 0.3622, 0.7767], ["Nd", 0.1713, 0.6644, 0.6557], ["O", 0.9801, 0.1444, 0.6654], ["Ga", 0.0135, 0.7424, 0.9391], ["Ga", 0.8428, 0.1051, 0.7505], ["O", 0.852, 0.6717, 0.9644], ["Ga", 0.5165, 0.8344, 0.6427], ["Nd", 0.1253, 0.2906, 0.7028], ["O", 0.9044, 0.725, 0.7466], ["O", 0.1699, 0.3304, 0.9658], ["Nd", 0.5055, 0.1529, 0.6554], ["O", 0.6891, 0.8368, 0.9625], ["O", 0.8338, 0.1809, 0.6219], ["O", 0.59, 0.578, 0.7006], ["O", 0.5117, 0.021, 0.965], ["O", 0.8416, 0.6744, 0.6228], ["O", 0.004, 0.0019, 0.6203], ["Nd", 0.2586, 0.4591, 0.7726], ["O", 0.9194, 0.8024, 0.9124], ["O", 0.4914, 0.9796, 0.6214], ["Nd", 0.5199, 0.9905, 0.7168], ["O", 0.3378, 0.1697, 0.9657], ["O", 0.6226, 0.9949, 0.6694], ["O", 0.2986, 0.2623, 0.675], ["O", 0.439, 0.9889, 0.8733], ["Nd", 0.7607, 0.9616, 0.822], ["Nd", 0.2757, 0.2931, 0.8687], ["O", 0.8247, 0.8626, 0.6865], ["O", 0.7422, 0.7446, 0.7981], ["O", 0.3284, 0.1689, 0.6219], ["O", 0.7169, 0.1037, 0.7765], ["O", 0.5134, 0.556, 0.7665], ["O", 0.7412, 0.1469, 0.8487], ["O", 0.4123, 0.7225, 0.6754], ["O", 0.8022, 0.911, 0.7537], ["O", 0.3469, 0.6823, 0.6213], ["O", 0.6505, 0.0305, 0.9149], ["Ga", 0.6636, 0.4487, 0.8746], ["O", 0.3129, 0.9338, 0.6887], ["Nd", 0.0809, 0.9573, 0.6592], ["Nd", 0.7294, 0.2697, 0.935], ["Nd", 0.5833, 0.4994, 0.8113], ["O", 0.039, 0.2179, 0.7563], ["O", 0.6167, 0.3122, 0.6923], ["O", 0.1613, 0.5889, 0.8253], ["Nd", 0.1325, 0.7733, 0.7249], ["Ga", 0.8001, 0.0229, 0.6789], ["Ga", 0.1348, 0.1055, 0.7558], ["O", 0.1704, 0.8413, 0.964], ["O", 0.0089, 0.485, 0.622], ["O", 0.1989, 0.4551, 0.8748]]}, "structure_after_r2scan": {"lattice_angstrom": [[9.228, 5.328, 0.0], [-9.228, 5.328, 0.0], [0.0, 0.0, 46.694]], "sites_fractional": [["Si", 0.9998, 0.4962, 0.5884], ["Si", 0.1632, 0.8311, 0.5889], ["Si", 0.9999, 0.0007, 0.5865], ["Si", 0.1651, 0.3314, 0.5854], ["Si", 0.3351, 0.6684, 0.587], ["Si", 0.3317, 0.1633, 0.5856], ["Si", 0.4993, 0.4978, 0.5885], ["Si", 0.6669, 0.8329, 0.588], ["Si", 0.4969, 0.9948, 0.5867], ["Si", 0.6631, 0.3304, 0.5903], ["Si", 0.8344, 0.6683, 0.59], ["Si", 0.832, 0.1664, 0.5875], ["C", 0.1647, 0.6647, 0.5743], ["C", 0.3299, 0.9957, 0.5736], ["C", 0.1665, 0.1661, 0.5724], ["C", 0.3331, 0.4993, 0.5739], ["C", 0.5003, 0.8313, 0.5727], ["C", 0.4993, 0.3318, 0.5738], ["C", 0.6657, 0.6639, 0.5749], ["C", 0.8309, 0.9986, 0.5735], ["C", 0.6632, 0.1647, 0.5744], ["C", 0.8311, 0.4975, 0.5758], ["C", 0.9977, 0.8307, 0.5738], ["C", 0.9986, 0.3312, 0.573], ["Si", 0.1664, 0.6668, 0.5337], ["Si", 0.3326, 0.9991, 0.5333], ["Si", 0.1669, 0.1668, 0.5327], ["Si", 0.3341, 0.5005, 0.5333], ["Si", 0.5007, 0.8334, 0.533], ["Si", 0.501, 0.3339, 0.5335], ["Si", 0.667, 0.6663, 0.534], ["Si", 0.8329, 0.0, 0.5333], ["Si", 0.6664, 0.167, 0.5338], ["Si", 0.833, 0.4999, 0.5344], ["Si", 0.9998, 0.8327, 0.5336], ["Si", 1.0, 0.3334, 0.533], ["C", 0.1667, 0.5, 0.5196], ["C", 0.3333, 0.8333, 0.5196], ["C", 0.1667, 1.0, 0.5196], ["C", 0.3333, 0.3333, 0.5196], ["C", 0.5, 0.6667, 0.5196], ["C", 0.5, 0.1667, 0.5196], ["C", 0.6667, 0.5, 0.5196], ["C", 0.8333, 0.8333, 0.5196], ["C", 0.6667, 1.0, 0.5196], ["C", 0.8333, 0.3333, 0.5196], ["C", 0.0, 0.6667, 0.5196], ["C", 0.0, 0.1667, 0.5196], ["Si", 0.1667, 0.5, 0.479], ["Si", 0.3333, 0.8333, 0.479], ["Si", 0.1667, 1.0, 0.479], ["Si", 0.3333, 0.3333, 0.479], ["Si", 0.5, 0.6667, 0.479], ["Si", 0.5, 0.1667, 0.479], ["Si", 0.6667, 0.5, 0.479], ["Si", 0.8333, 0.8333, 0.479], ["Si", 0.6667, 1.0, 0.479], ["Si", 0.8333, 0.3333, 0.479], ["Si", 0.0, 0.6667, 0.479], ["Si", 0.0, 0.1667, 0.479], ["C", 0.1667, 0.6667, 0.4655], ["C", 0.3333, 0.0, 0.4655], ["C", 0.1667, 0.1667, 0.4655], ["C", 0.3333, 0.5, 0.4655], ["C", 0.5, 0.8333, 0.4655], ["C", 0.5, 0.3333, 0.4655], ["C", 0.6667, 0.6667, 0.4655], ["C", 0.8333, 0.0, 0.4655], ["C", 0.6667, 0.1667, 0.4655], ["C", 0.8333, 0.5, 0.4655], ["C", 0.0, 0.8333, 0.4655], ["C", 0.0, 0.3333, 0.4655], ["Si", 0.1667, 0.6667, 0.4251], ["Si", 0.3333, 0.0, 0.4251], ["Si", 0.1667, 0.1667, 0.4251], ["Si", 0.3333, 0.5, 0.4251], ["Si", 0.5, 0.8333, 0.4251], ["Si", 0.5, 0.3333, 0.4251], ["Si", 0.6667, 0.6667, 0.4251], ["Si", 0.8333, 0.0, 0.4251], ["Si", 0.6667, 0.1667, 0.4251], ["Si", 0.8333, 0.5, 0.4251], ["Si", 0.0, 0.8333, 0.4251], ["Si", 0.0, 0.3333, 0.4251], ["C", 1.0, 0.5, 0.4118], ["C", 0.1667, 0.8333, 0.4118], ["C", 0.0, 0.0, 0.4118], ["C", 0.1667, 0.3333, 0.4118], ["C", 0.3333, 0.6667, 0.4118], ["C", 0.3333, 0.1667, 0.4118], ["C", 0.5, 0.5, 0.4118], ["C", 0.6667, 0.8333, 0.4118], ["C", 0.5, 1.0, 0.4118], ["C", 0.6667, 0.3333, 0.4118], ["C", 0.8333, 0.6667, 0.4118], ["C", 0.8333, 0.1667, 0.4118], ["Si", 1.0, 0.5, 0.3712], ["Si", 0.1667, 0.8333, 0.3712], ["Si", 0.0, 0.0, 0.3712], ["Si", 0.1667, 0.3333, 0.3712], ["Si", 0.3333, 0.6667, 0.3712], ["Si", 0.3333, 0.1667, 0.3712], ["Si", 0.5, 0.5, 0.3712], ["Si", 0.6667, 0.8333, 0.3712], ["Si", 0.5, 1.0, 0.3712], ["Si", 0.6667, 0.3333, 0.3712], ["Si", 0.8333, 0.6667, 0.3712], ["Si", 0.8333, 0.1667, 0.3712], ["C", 0.1667, 0.6667, 0.3577], ["C", 0.3333, 0.0, 0.3577], ["C", 0.1667, 0.1667, 0.3577], ["C", 0.3333, 0.5, 0.3577], ["C", 0.5, 0.8333, 0.3577], ["C", 0.5, 0.3333, 0.3577], ["C", 0.6667, 0.6667, 0.3577], ["C", 0.8333, 0.0, 0.3577], ["C", 0.6667, 0.1667, 0.3577], ["C", 0.8333, 0.5, 0.3577], ["C", 0.0, 0.8333, 0.3577], ["C", 0.0, 0.3333, 0.3577], ["H", 0.1667, 0.6667, 0.3348], ["H", 0.3333, 0.0, 0.3348], ["H", 0.1667, 0.1667, 0.3348], ["H", 0.3333, 0.5, 0.3348], ["H", 0.5, 0.8333, 0.3348], ["H", 0.5, 0.3333, 0.3348], ["H", 0.6667, 0.6667, 0.3348], ["H", 0.8333, 0.0, 0.3348], ["H", 0.6667, 0.1667, 0.3348], ["H", 0.8333, 0.5, 0.3348], ["H", 0.0, 0.8333, 0.3348], ["H", 0.0, 0.3333, 0.3348], ["Si", 0.9999, 0.5042, 0.9978], ["Si", 0.1695, 0.8358, 0.9983], ["Si", 0.0032, 0.0035, 0.9997], ["Si", 0.1683, 0.336, 0.0], ["Si", 0.3321, 0.6654, 0.9982], ["Si", 0.3381, 0.1693, 0.9998], ["Si", 0.4988, 0.4993, 0.9999], ["Si", 0.6717, 0.8345, 0.9965], ["Si", 0.5031, 0.0046, 0.998], ["Si", 0.6688, 0.3399, 0.0012], ["Si", 0.8364, 0.6678, 1.0], ["Si", 0.8337, 0.1689, 0.9991], ["C", 0.1662, 0.6676, 0.0127], ["C", 0.3346, 0.0002, 0.0128], ["C", 0.1688, 0.1687, 0.0135], ["C", 0.3322, 0.5009, 0.0137], ["C", 0.5017, 0.8336, 0.0112], ["C", 0.4992, 0.3336, 0.0146], ["C", 0.6675, 0.6673, 0.0127], ["C", 0.834, 0.0008, 0.0125], ["C", 0.6673, 0.1682, 0.0133], ["C", 0.8366, 0.5029, 0.0143], ["C", 0.0022, 0.8359, 0.013], ["C", 0.0, 0.3361, 0.0123], ["Si", 0.1668, 0.667, 0.0531], ["Si", 0.3339, 0.0, 0.0533], ["Si", 0.1675, 0.1674, 0.0537], ["Si", 0.3334, 0.5006, 0.0537], ["Si", 0.5009, 0.8337, 0.0525], ["Si", 0.5, 0.3336, 0.0541], ["Si", 0.6673, 0.6675, 0.0532], ["Si", 0.8333, 0.0001, 0.0532], ["Si", 0.6669, 0.1669, 0.0535], ["Si", 0.8349, 0.5011, 0.0539], ["Si", 0.001, 0.8342, 0.0534], ["Si", 0.0002, 0.3347, 0.0532], ["C", 0.1667, 0.5, 0.0673], ["C", 0.3333, 0.8333, 0.0673], ["C", 0.1667, 1.0, 0.0673], ["C", 0.3333, 0.3333, 0.0673], ["C", 0.5, 0.6667, 0.0673], ["C", 0.5, 0.1667, 0.0673], ["C", 0.6667, 0.5, 0.0673], ["C", 0.8333, 0.8333, 0.0673], ["C", 0.6667, 1.0, 0.0673], ["C", 0.8333, 0.3333, 0.0673], ["C", 0.0, 0.6667, 0.0673], ["C", 0.0, 0.1667, 0.0673], ["Si", 0.1667, 0.5, 0.1078], ["Si", 0.3333, 0.8333, 0.1078], ["Si", 0.1667, 1.0, 0.1078], ["Si", 0.3333, 0.3333, 0.1078], ["Si", 0.5, 0.6667, 0.1078], ["Si", 0.5, 0.1667, 0.1078], ["Si", 0.6667, 0.5, 0.1078], ["Si", 0.8333, 0.8333, 0.1078], ["Si", 0.6667, 1.0, 0.1078], ["Si", 0.8333, 0.3333, 0.1078], ["Si", 0.0, 0.6667, 0.1078], ["Si", 0.0, 0.1667, 0.1078], ["C", 0.1667, 0.6667, 0.1214], ["C", 0.3333, 0.0, 0.1214], ["C", 0.1667, 0.1667, 0.1214], ["C", 0.3333, 0.5, 0.1214], ["C", 0.5, 0.8333, 0.1214], ["C", 0.5, 0.3333, 0.1214], ["C", 0.6667, 0.6667, 0.1214], ["C", 0.8333, 0.0, 0.1214], ["C", 0.6667, 0.1667, 0.1214], ["C", 0.8333, 0.5, 0.1214], ["C", 0.0, 0.8333, 0.1214], ["C", 0.0, 0.3333, 0.1214], ["Si", 0.1667, 0.6667, 0.1618], ["Si", 0.3333, 0.0, 0.1618], ["Si", 0.1667, 0.1667, 0.1618], ["Si", 0.3333, 0.5, 0.1618], ["Si", 0.5, 0.8333, 0.1618], ["Si", 0.5, 0.3333, 0.1618], ["Si", 0.6667, 0.6667, 0.1618], ["Si", 0.8333, 0.0, 0.1618], ["Si", 0.6667, 0.1667, 0.1618], ["Si", 0.8333, 0.5, 0.1618], ["Si", 0.0, 0.8333, 0.1618], ["Si", 0.0, 0.3333, 0.1618], ["C", 1.0, 0.5, 0.1751], ["C", 0.1667, 0.8333, 0.1751], ["C", 0.0, 0.0, 0.1751], ["C", 0.1667, 0.3333, 0.1751], ["C", 0.3333, 0.6667, 0.1751], ["C", 0.3333, 0.1667, 0.1751], ["C", 0.5, 0.5, 0.1751], ["C", 0.6667, 0.8333, 0.1751], ["C", 0.5, 1.0, 0.1751], ["C", 0.6667, 0.3333, 0.1751], ["C", 0.8333, 0.6667, 0.1751], ["C", 0.8333, 0.1667, 0.1751], ["Si", 1.0, 0.5, 0.2157], ["Si", 0.1667, 0.8333, 0.2157], ["Si", 0.0, 0.0, 0.2157], ["Si", 0.1667, 0.3333, 0.2157], ["Si", 0.3333, 0.6667, 0.2157], ["Si", 0.3333, 0.1667, 0.2157], ["Si", 0.5, 0.5, 0.2157], ["Si", 0.6667, 0.8333, 0.2157], ["Si", 0.5, 1.0, 0.2157], ["Si", 0.6667, 0.3333, 0.2157], ["Si", 0.8333, 0.6667, 0.2157], ["Si", 0.8333, 0.1667, 0.2157], ["C", 0.1667, 0.6667, 0.2292], ["C", 0.3333, 0.0, 0.2292], ["C", 0.1667, 0.1667, 0.2292], ["C", 0.3333, 0.5, 0.2292], ["C", 0.5, 0.8333, 0.2292], ["C", 0.5, 0.3333, 0.2292], ["C", 0.6667, 0.6667, 0.2292], ["C", 0.8333, 0.0, 0.2292], ["C", 0.6667, 0.1667, 0.2292], ["C", 0.8333, 0.5, 0.2292], ["C", 0.0, 0.8333, 0.2292], ["C", 0.0, 0.3333, 0.2292], ["H", 0.1667, 0.6667, 0.2521], ["H", 0.3333, 0.0, 0.2521], ["H", 0.1667, 0.1667, 0.2521], ["H", 0.3333, 0.5, 0.2521], ["H", 0.5, 0.8333, 0.2521], ["H", 0.5, 0.3333, 0.2521], ["H", 0.6667, 0.6667, 0.2521], ["H", 0.8333, 0.0, 0.2521], ["H", 0.6667, 0.1667, 0.2521], ["H", 0.8333, 0.5, 0.2521], ["H", 0.0, 0.8333, 0.2521], ["H", 0.0, 0.3333, 0.2521], ["O", 0.4964, 0.2796, 0.8515], ["Ga", 0.1884, 0.1765, 0.9488], ["Nd", 0.8589, 0.0349, 0.9298], ["O", 0.7487, 0.0826, 0.7177], ["Nd", 0.1317, 0.4548, 0.9254], ["O", 0.053, 0.9677, 0.7875], ["O", 0.4877, 0.4924, 0.966], ["Ga", 0.5987, 0.7264, 0.7672], ["O", 0.6615, 0.8309, 0.6226], ["O", 0.0595, 0.9589, 0.722], ["O", 0.9131, 0.8446, 0.8411], ["O", 0.9647, 0.6599, 0.681], ["Ga", 0.0673, 0.0059, 0.8271], ["Nd", 0.5281, 0.3594, 0.7327], ["Nd", 0.3243, 0.8241, 0.7939], ["O", 0.0327, 0.1504, 0.8396], ["O", 0.5285, 0.7559, 0.7327], ["Ga", 0.6726, 0.2109, 0.7968], ["O", 0.5124, 0.7793, 0.7959], ["O", 0.166, 0.3278, 0.6213], ["O", 0.1326, 0.6734, 0.9124], ["O", 0.8303, 0.1679, 0.9641], ["Ga", 0.8545, 0.8284, 0.724], ["Nd", 0.6454, 0.6047, 0.9325], ["O", 0.6457, 0.8468, 0.8647], ["O", 0.9034, 0.2777, 0.9075], ["O", 0.4588, 0.6509, 0.9102], ["Ga", 0.4669, 0.6166, 0.7036], ["O", 0.647, 0.3242, 0.6254], ["O", 0.2225, 0.0255, 0.8478], ["O", 0.8615, 0.3608, 0.8087], ["Ga", 0.2965, 0.5447, 0.8413], ["O", 0.0907, 0.4197, 0.6735], ["O", 0.8401, 0.4865, 0.8636], ["O", 0.3141, 0.8815, 0.7492], ["Nd", 0.7223, 0.5058, 0.6631], ["O", 0.4829, 0.0596, 0.8112], ["O", 0.0297, 0.7056, 0.8015], ["O", 0.6033, 0.5622, 0.8615], ["O", 0.32, 0.4018, 0.8196], ["Ga", 0.01, 0.5268, 0.7938], ["O", 0.2975, 0.4815, 0.7209], ["O", 0.0151, 0.0196, 0.9643], ["O", 0.1089, 0.5584, 0.7597], ["O", 0.9978, 0.5127, 0.9623], ["O", 0.2923, 0.2351, 0.7484], ["Ga", 0.4201, 0.0825, 0.8464], ["Ga", 0.6071, 0.9906, 0.875], ["O", 0.3174, 0.6532, 0.9636], ["Ga", 0.995, 0.298, 0.6432], ["O", 0.6705, 0.356, 0.9675], ["Ga", 0.5006, 0.6588, 0.8716], ["Nd", 0.9315, 0.3232, 0.856], ["O", 0.1368, 0.1852, 0.9123], ["O", 0.1545, 0.8247, 0.6238], ["O", 0.4868, 0.4816, 0.6239], ["Nd", 0.9966, 0.7274, 0.871], ["Nd", 0.3909, 0.8262, 0.9299], ["O", 0.6133, 0.3864, 0.9107], ["Ga", 0.3228, 0.3209, 0.6379], ["Ga", 0.9097, 0.7611, 0.7848], ["O", 0.6128, 0.3253, 0.7784], ["Nd", 0.1751, 0.6545, 0.6567], ["O", 0.9621, 0.1337, 0.6682], ["Ga", 0.0087, 0.6908, 0.9418], ["Ga", 0.8277, 0.0837, 0.7519], ["O", 0.8453, 0.6671, 0.9653], ["Ga", 0.5163, 0.8332, 0.6425], ["Nd", 0.141, 0.2669, 0.7011], ["O", 0.8814, 0.696, 0.7462], ["O", 0.1649, 0.3269, 0.9647], ["Nd", 0.4609, 0.1198, 0.6571], ["O", 0.6884, 0.8362, 0.9616], ["O", 0.8368, 0.1799, 0.6218], ["O", 0.5938, 0.5494, 0.6996], ["O", 0.5054, 0.0128, 0.9633], ["O", 0.837, 0.6757, 0.625], ["O", 0.0059, 0.0076, 0.6203], ["Nd", 0.2446, 0.4317, 0.7688], ["O", 0.9049, 0.735, 0.9127], ["O", 0.4841, 0.9764, 0.6214], ["Nd", 0.4852, 0.9242, 0.7136], ["O", 0.3352, 0.168, 0.9649], ["O", 0.6109, 0.9928, 0.6685], ["O", 0.3108, 0.2527, 0.6736], ["O", 0.4232, 0.9649, 0.8748], ["Nd", 0.7466, 0.9253, 0.8212], ["Nd", 0.2457, 0.2561, 0.8669], ["O", 0.8042, 0.8526, 0.6881], ["O", 0.7266, 0.7065, 0.7972], ["O", 0.3287, 0.1642, 0.6208], ["O", 0.7331, 0.0866, 0.7838], ["O", 0.4957, 0.5216, 0.7663], ["O", 0.7217, 0.1165, 0.8475], ["O", 0.4214, 0.7173, 0.6769], ["O", 0.7938, 0.8922, 0.7556], ["O", 0.3467, 0.6813, 0.6219], ["O", 0.6358, 0.0008, 0.9136], ["Ga", 0.6507, 0.4258, 0.8735], ["O", 0.2815, 0.8876, 0.6852], ["Nd", 0.0106, 0.8838, 0.6564], ["Nd", 0.6835, 0.2318, 0.9326], ["Nd", 0.5586, 0.4641, 0.8108], ["O", 0.0296, 0.1949, 0.7514], ["O", 0.5973, 0.2831, 0.6915], ["O", 0.1763, 0.5707, 0.8168], ["Nd", 0.0994, 0.7358, 0.7253], ["Ga", 0.7833, 0.0186, 0.6823], ["Ga", 0.1191, 0.0759, 0.7543], ["O", 0.1674, 0.8315, 0.9632], ["O", 0.0078, 0.4826, 0.6231], ["O", 0.1725, 0.4255, 0.8727]]}, "definitions": "The barrier for holes is the channel's valence edge less the insulator's, and that for electrons is the insulator's conduction edge less the channel's. By our own rule, the glass's valence edge passes over one filled level for every 20 anions, which in oxides usually puts it 0.2 to 0.7 eV under the highest, and with nitrogen can put it further. Its conduction edge passes over up to as many empty levels that are spread over fewer than ten atoms.", "run_times": ["r²SCAN and HSE06 on the channel's crystal in our DFT code (8 atoms): 8 s on 16 vCPUs (Intel Xeon).", "melt, quench and vibrations of the glass with PET-MAD, 6 runs (105 atoms): 993 to 2,172 s each on 4 vCPUs (AMD EPYC, Intel Xeon).", "r²SCAN relaxation of the glass in our DFT code, 6 runs (105 atoms): 308 to 794 s each on 16 vCPUs (AMD EPYC, Intel Xeon).", "levels of the glass in our DFT code, once with HSE06 and twice with dielectric-dependent PBE0, 6 runs (105 atoms): 303 to 572 s each on 16 vCPUs (AMD EPYC, Intel Xeon).", "melt and quench of the insulator on the channel with PET-MAD, 10 runs (280 atoms): 1,232 to 1,582 s each on 16 vCPUs (AMD EPYC).", "r²SCAN relaxation of the stack in our DFT code, 10 runs (376 atoms): 237 to 1,007 s each on 16 vCPUs (Intel Xeon)."]}